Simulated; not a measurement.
{"formula": "LaSb5O12", "space_group": "R-3m", "property": "point defect", "of": {"defect": "N on O's site", "site": ["O", "18h", 0.1316, 0.8684, 0.7167]}, "method": {"name": "r²SCAN supercell at one k-point, searched from several starting structures in PBEsol, corrected for its size, and set against HSE06's band edges", "program": "VASP 6.6.1, with our DFT code for the band edges and the permittivity, and pydefect 0.10.1 for the correction", "known_error": "Twenty-four acceptors' levels were 0.26 eV from measured ones on average, and mostly too deep; formation energies were 0.5 eV off for Schottky and Frenkel pairs, nearly all in halides, and a like calculation of neutral oxygen vacancies was 0.8 eV off."}, "notes": ["N₂ and O₂ are taken as no richer than at 1000 K and 1 bar, and all else is at 0 K.", "The remaining notes are on the crystal's structure and ground state.", "The gap in r²SCAN is typically 20 to 30% too narrow, by our tests."], "caution": "Some of these results are doubtful; see the notes after them.", "values": {"host_band_gap_eV": 4.7, "stable_charges": null, "transition_levels": [{"charges": "+3/+1", "above_valence_band_eV": null, "below_conduction_band_eV": null}, {"charges": "+1/0", "above_valence_band_eV": null, "below_conduction_band_eV": null}, {"charges": "0/-1", "above_valence_band_eV": 2.09, "below_conduction_band_eV": 2.61}], "formation_energy_with_fermi_level_at_valence_band_top_eV": {"+3": 1.81, "+2": 2.42, "+1": null, "0": 3.51, "-1": 5.6}, "formation_energy_with_fermi_level_in_mid_gap_eV": 3.25, "growth_for_these_energies": {"favours_the_defect": "most", "chemical_potentials_from_elements_at_0_K_eV": {"N": -1.03, "O": -2.12}, "in_equilibrium_with": ["N₂ gas at 1000 K and 1 bar", "solid Sb₂O₃ from the Materials Project", "solid La₃Sb₅O₁₂ from the Materials Project"]}, "unpaired_electrons": {"+3": 0, "+1": 0, "0": 1, "-1": 0}, "capture_of_a_carrier": {"charge_before": 0, "captures": "electron", "zero_phonon_line_eV": 2.61, "relaxation_energy_eV": 0.96, "mean_phonon_energy_meV": 51, "huang_rhys_factor": 18.9, "classical_barrier_to_nonradiative_capture_eV": 0.72, "emission_peak_if_radiative_eV": 1.65, "emission_width_at_300_K_eV": 0.6}}, "structure": {"cell": {"a": 7.306, "c": 16.551}, "sites": [["La", "3a", 0, 0, 0], ["Sb", "6c", 0, 0, 0.3476], ["Sb", "9d", 0.5, 0, 0.5], ["O", "18h", 0.1247, 0.8753, 0.1338], ["O", "18h", 0.1316, 0.8684, 0.7167]], "relaxed_in": "r²SCAN", "starting_structure": "a measured one from the Crystallography Open Database"}, "ground_state": {"method": "r²SCAN", "program": "our DFT code", "energy_above_hull_meV_per_atom": 0, "magnetic_order": "none"}, "notes_on_the_results": {"notes": ["Charges from +3 to −1 were calculated, in a supercell of 72 atoms whose images lie 10.1 Å apart. There, at one mean-value k-point, away from Γ, VASP relaxed 19 defect structures with PBEsol, and then, with r²SCAN, the best at each charge that the defect held. A relaxation stops, often at its first step in the second functional, once it is predicted to gain under 4 meV more in the first or 8 meV in the second, and that gain is counted. One that runs out of steps may have up to 50 meV left. The size correction (after Kumagai and Oba) uses a static permittivity of 11.0 to 12.7 by axis. Of two sites it is on the one that is lowest at a charge of −1, by 0.01 eV in PBEsol. Its other charges were started only there, and on another site its levels may differ.", "Aligned by the mean electrostatic potential, HSE06's valence-band top lies 0.54 eV below r²SCAN's, and its conduction-band bottom 0.31 eV above r²SCAN's, whose gap is 3.85 eV with the supercell's settings. These values leave out spin–orbit coupling, which hardly changes the ground state's gap. Unless it is said below, a deep level stays put while those edges move, so its depth changes by that edge's shift.", "At a charge of −1, it has 2 Sb at 1.96 Å, where O had 2 Sb at 1.98 Å. At a charge of 0, with one unpaired electron and 79% of the atoms' spin on one N, it has 2 Sb at 2.06 Å, where O had 2 Sb at 1.98 Å. At a charge of +3, it has 1 O at 1.23 Å and 1 Sb at 2.18 Å, where O had 2 Sb at 1.98 Å (of which 1 Sb is now 2.25 Å away), and lies 0.4 Å off the site, and one O atom has moved 2.0 Å towards the defect's site.", "At a charge of +1 it or the atoms near it can rearrange, but the best such structure that was found misses being stable by 0.61 eV where it comes nearest: it has 1 O at 1.59 Å and 2 Sb at 2.01 to 2.12 Å, where O had 2 Sb at 1.98 Å, and lies 0.3 Å off the site, and one O atom has moved 0.9 Å towards the defect's site.", "At a charge of 0 the defect can capture an electron from the conduction-band bottom, which frees 2.61 eV. The atoms then move, by 2.6 amu^½ Å in mass-weighted distance, and give 0.96 eV to phonons, so the emission peaks at 1.65 eV. Of that relaxation, 0.32 eV is the correction for the cell's size, mostly for the ions' polarisation beyond it. The motion and its forces are only those within the cell. By the forces that set off that motion, the phonons' mean energy is 51 meV, and so the Huang–Rhys factor is 19. That makes the band 0.52 eV wide at half its height in the cold, and 0.60 eV at 300 K. The two states' parabolas cross 0.72 eV up, which is the classical barrier to capture without light. Any error in HSE06's gap passes into these energies. Stiff modes rule the phonons' mean energy, so the Huang–Rhys factor is a lower bound. The electron is taken from its band's edge, though by this method it first traps itself in this crystal, by 0.45 eV, which would lower the zero-phonon line by as much. In our tests in GaN, this method's emission peaks were 0.15 to 0.9 eV too low.", "The closed shell at a charge of +1 came out unstable beside a stable open one, from whose structure it wasn't started. So a lower form or spin of it may have been missed, and its energy and levels aren't settled.", "These numbers aren't settled, and are only for information. The charges that came out stable are +3, 0 and −1. With the Fermi level at the valence-band top, the formation energy came out at 3.55 eV at a charge of +1. Counted from the valence-band top, the runs put the level (+3/0) at 0.57 eV.", "Only the nearest neighbours are listed, so longer bonds may be left out. HSE06 often makes so wide a gap too narrow, by a few tenths of an eV or, in the widest, by over 2 eV, so levels may lie further from one edge or both than is given, and one just inside the true gap may be missed. The edges' error also passes into the formation energies of charged states, and of those with a shallow or localised carrier."]}, "run_times": {"this_property": ["Our DFT code, r²SCAN single point (18 atoms, 50 k-points): 13 s on 4 vCPUs (Intel Xeon).", "Our DFT code, HSE06 single point with band energies (18 atoms, 3×3×3 k-mesh, bands at 5 k-points): 63 s on 16 vCPUs (AMD EPYC).", "Our DFT code, r²SCAN single point with band energies (18 atoms, 80 k-points, bands at 4 k-points): 18 s on 4 vCPUs (Intel Xeon).", "Our DFT code, r²SCAN DFPT Γ-point phonons, permittivity and Born charges with their ground state (18 atoms, 50 k-points, further k-points of its own for the field's response): 37 s on 16 vCPUs (AMD EPYC).", "pydefect, finite-size charge corrections, 22 runs: 2 to 3 s each on 4 vCPUs (AMD EPYC), summing to 54 s.", "Its runs, timed or not, include those on the perfect crystal, and any on an element, but not those behind its hull of competing phases."]}}